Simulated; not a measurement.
{"formula": "Co2AlSi2", "space_group": "P-3m1", "property": "core-level binding energy in X-ray photoemission", "of": {"line": "Al 2p3/2"}, "method": {"name": "HSE06 without the valence electrons' spin–orbit coupling, with a core electron lifted to the Fermi level on one atom in a supercell of 40 atoms, and the valence electrons relaxed (ΔSCF)", "program": "dft", "known_error": "In our tests without moments, this calculation in HSE06 missed 25 measured lines of B to Ti by 0.45 eV on average, mostly on the low side."}, "notes": ["The energies are the calculation's own, with no measured line to set their scale. In the supercell, the DFT code's search for a lower state of the electrons was off. Satellites, vibrations and surfaces are left out.", "The remaining notes are on the crystal's structure and ground state.", "A real form can lie above another if it is made at high pressure or temperature. DFT can also misrank two forms, as r²SCAN puts rutile above anatase, and hcp Co above bcc.", "r²SCAN puts the magnetic metals Cr, Fe and Co too low in energy beside many of their compounds, so one that has been made can seem unstable, most of all where that element is among its competing phases."], "values": {"binding_energy_from_the_fermi_level_eV": 72.28, "counted_from": "the Fermi level"}, "structure": {"cell": {"a": 3.894, "c": 4.583}, "sites": [["Co", "2d", "1/3", "2/3", 0.1618], ["Al", "1a", 0, 0, 0], ["Si", "2d", "1/3", "2/3", 0.6519]], "relaxed_in": "r²SCAN", "starting_structure": "a calculated one from the Materials Project"}, "ground_state": {"method": "r²SCAN", "program": "dft", "energy_above_hull_meV_per_atom": 31, "magnetic_order": "none"}, "notes_on_the_results": {"notes": ["The same calculation in plain r²SCAN gives 73.83 eV. Part of that difference is the core's own, and alike in all of the element's crystals.", "The remaining notes are on the crystal's structure and ground state.", "The crystal lies 31 meV per atom above another structure of this formula, one from our own calculations in space group P3m1."]}, "run_times": {"this_property": ["HSE06 single point (5 atoms, 8×8×8 k-mesh): 44 s on 16 vCPUs (AMD EPYC).", "HSE06 ΔSCF core-level binding energy from a ground state and a spin-polarised core-hole run (40 atoms, 4×4×4 k-mesh): 15 min on 32 vCPUs (AMD EPYC).", "r²SCAN single point (5 atoms, 8×8×8 k-mesh): 6 s on 4 vCPUs (AMD EPYC).", "r²SCAN ΔSCF core-level binding energy from a ground state and a spin-polarised core-hole run (40 atoms, 4×4×4 k-mesh): 50 s on 16 vCPUs (AMD EPYC).", "Together these used 8.6 vCPU-hours."]}}